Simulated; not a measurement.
{"formula": "CeYCu2Si2", "space_group": "P-3m1", "property": "magnetic ground state among collinear orders", "method": {"name": "r²SCAN", "program": "dft", "known_error": "On compounds of Ce, Yb and the actinides in our tests, it told rightly whether a magnet has a net moment or is an antiferromagnet in 29 of 41, and gave moments to 30 of 43 that have no magnetic order. Its competing phases and elements may have used any of our builds. Put on one zero, their energies agreed within 0.13 meV per atom in nine of ten, but about one magnetic run in fifty ended in another state."}, "notes": ["The moments are spins alone, and a site's is that within a sphere whose radius is about 0.4 of its atom's shortest bond.", "The polarisation is averaged over about 0.1 eV.", "r²SCAN leaves the 4f electron of trivalent Ce at the Fermi level, which can make an insulator a metal. A partly filled 4f shell has several states in r²SCAN, and a calculation can end in one that is up to 0.1 eV per atom above the lowest.", "r²SCAN can give a metal moments that are too large, or that the real one lacks, and can choose the wrong order.", "The moment on Ce is the spin alone, without the orbital moment, which opposes the spin and is usually larger."], "caution": "Some of these results are doubtful; see the notes after them.", "structure": {"cell": {"a": 4.134, "c": 7.91}, "sites": [["Ce", "1a", 0, 0, 0], ["Y", "1b", 0, 0, 0.5], ["Cu", "2d", "1/3", "2/3", 0.2618], ["Si", "2d", "1/3", "2/3", 0.741]], "relaxed_in": "r²SCAN", "starting_structure": "a calculated one from the Open Quantum Materials Database"}, "values": {"magnetic_order": "ferromagnetic", "kind_of_order_is_decided_in_this_method": false, "net_moment_μB_per_formula_unit": 1.08, "magnetisation_T": 0.11, "site_moments_μB": {"Ce": 0.93}, "spin_polarisation_at_fermi_level_percent": 50, "list_of_orders": [{"order": "parallel spins", "energy_meV_per_magnetic_atom": 0}, {"order": "spins opposed in none of the Ce–Ce pairs at 4.13 Å, none at 7.16 Å and all at 7.91 Å", "energy_meV_per_magnetic_atom": 1.3}, {"order": "spins opposed in 2/3 of the Ce–Ce pairs at 4.13 Å, 2/3 at 7.16 Å and none at 7.91 Å", "energy_meV_per_magnetic_atom": 6.6}, {"order": "spins opposed in 2/3 of the Ce–Ce pairs at 4.13 Å, 2/3 at 7.16 Å and all at 7.91 Å", "energy_meV_per_magnetic_atom": 7.1}]}, "ground_state": {"method": "r²SCAN", "program": "dft", "energy_above_hull_meV_per_atom": 0}, "notes_on_the_results": {"notes": ["By their coarse meshes of k-points, the list's energies can be several meV off.", "The magnetic order is undecided, since the lowest states are too close to rank with confidence. One of them has opposed spins and no net moment, and the values are for another.", "This is the lowest state found from seven collinear starts. The list's distances and energies, per Ce, are from rougher runs with fewer k-points, on the structure relaxed from parallel spins. With the full k-points, and relaxed only where that promised a gain, the best other state lies 1.0 meV per Ce higher. The list leaves out further states, from +8.6 up."]}}